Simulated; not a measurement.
{"formula": "Cr4SnSe8", "space_group": "R-3m", "property": "lattice thermal conductivity", "of": {"temperature_K": 300}, "method": {"name": "the phonons' Boltzmann equation with three-phonon, four-phonon and isotope scattering but none by electrons or spins, and wave-like tunnelling between branches, on forces from r²SCAN", "program": "The DFT code, phono3py 4.13 and FourPhonon 1.3, with our own scripts for the force constants", "known_error": "In our test on six metals, against the lattice's part in published calculations that have the electrons' scattering, three came within 15% and three were about 2 to 4 times too high, and four carbides and nitrides that we checked for their high values were 4 to 9 times too high."}, "notes": ["The crystal is taken as perfectly ordered, and any mixing of its elements on one kind of site, as in a solid solution, would usually lower the conductivity, and greatly if their masses differ widely.", "The conductivity is a mean over directions, for the perfect lattice as it is at 0 K, whether or not that survives to this temperature.", "The force constants were fitted to the forces in 46 randomly displaced supercells, without the long-range forces of Born charges, which need a gap.", "The forces are those of the antiferromagnetic state that was calculated, at 0 K. Heat that the spins carry is left out, and so is their scattering of phonons. That scattering would lower the lattice's part, above all where the spins are disordered.", "In r²SCAN the crystal has no gap, or one of under 0.1 eV. Heat that electrons carry, which is most of a good metal's, is left out, and so is their scattering of phonons. In our test, InAs, InSb and black phosphorus, whose calculated gaps are under 0.1 eV, came within 13% of their measured conductivities. Cu, TiC and θ-TaN came within 15% of the lattice's part in published calculations that have that scattering, but W was 4 times as high. Al was about 2 to 3.5 times as high as published even without it. TiN, HfN, TaC and NbC, which were checked for their high values, were 4 to 9 times as high as published lattice parts.", "The strongest bonds set the cubic forces' share, which says little of a loosely held atom.", "The carriers' medians are weighted by the heat that each mode carries, and that of the free path needn't be the product of the other two. These medians follow whichever modes still carry the heat, so more scattering can raise them.", "The carriers' speed along a direction is only its part that way, and the figures that name no direction are of the mean.", "Branches are counted from the lowest at each wavevector.", "The phonons' mesh has 729 wavevectors, and a listed mode's share of the heat is that of all its equivalent wavevectors together. The modes nearest Γ also stand for the longer waves that the mesh misses, so their shares, and those of the lowest frequencies, depend on the mesh.", "Tunnelling between branches is in the conductivity, and is left out of the shares of the heat and of the medians.", "An element's sites are numbered in the order in which the structure lists them.", "The heat capacity and the diffusivity too are the vibrations' alone.", "The supercells' electrons are smeared by 0.2 eV, which weakens any anomaly that comes from the Fermi surface.", "Wavevectors q are in the reciprocal axes of the conventional cell.", "The values leave out spin–orbit coupling.", "The remaining notes are on the crystal's structure and ground state.", "Without a U, r²SCAN can turn an insulating sulfide or selenide with moments into a metal, as r²SCAN did GaV₄S₈ in our tests, though most such metals had no gap in HSE06 either.", "r²SCAN can give a metal moments that are too large, or that the real one lacks, and can choose the wrong order."], "caution": "The crystal's structure or ground state is in some doubt; see the notes after the results.", "values": {"conductivity_W_per_m_K": 2.2, "conductivity_by_axis_W_per_m_K": {"a": 2.9, "b": 2.9, "c": 0.92}, "isotopically_pure_conductivity_W_per_m_K": 2.2, "conductivity_in_100_nm_grains_W_per_m_K": 1.7, "conductivity_by_axis_within_one_100_nm_grain_W_per_m_K": {"a": 2.2, "b": 2.2, "c": 0.64}, "frequency_below_which_heat_is_carried_in_100_nm_grains_cm-1": {"50%": 47, "90%": 95}, "percent_of_heat_by_the_lowest_three_branches_in_100_nm_grains": 64, "lattice_thermal_diffusivity_mm2_per_s": 1.3, "isochoric_heat_capacity_MJ_per_m3_K": 1.7, "heat_carriers": {"median_free_path_nm": 20, "median_speed_km_per_s": 1.8, "median_lifetime_ps": 10, "percent_of_heat_capacity_that_carries_half_the_heat": 1.8}, "heat_carriers_along_the_best_direction": {"median_speed_km_per_s": 1.5, "median_lifetime_ps": 10, "percent_of_heat_capacity_that_carries_half_the_heat": 1.1}, "heat_carriers_along_the_worst_direction": {"median_speed_km_per_s": 1.0, "median_lifetime_ps": 18, "percent_of_heat_capacity_that_carries_half_the_heat": 0.32}, "frequency_below_which_heat_is_carried_cm-1": {"50%": 41, "90%": 82}, "percent_of_heat_by_frequency_cm-1": {"0 to 20": 16, "20 to 40": 32, "40 to 60": 25, "60 to 80": 16, "80 to 100": 5, "100 to 120": 1, "120 to 140": 1, "over 140": 5}, "percent_of_heat_by_branch": {"1": 22, "2": 28, "3": 21, "4": 4, "5": 7, "6": 5, "7 to 39": 13}, "modes_that_carry_the_most_heat": [{"branch": 3, "at": "q = (1/9, 0, 0)", "equivalent_wavevectors": 6, "frequency_cm-1": 25, "speed_km_per_s": 4.1, "lifetime_ps": 34, "percent_of_heat": 5.6}, {"branch": 2, "at": "q = (0, 1/9, 1/3)", "equivalent_wavevectors": 6, "frequency_cm-1": 16, "speed_km_per_s": 1.9, "lifetime_ps": 110, "percent_of_heat": 3.6}, {"branch": 2, "at": "q = (1/9, 0, 0)", "equivalent_wavevectors": 6, "frequency_cm-1": 14, "speed_km_per_s": 2.4, "lifetime_ps": 47, "percent_of_heat": 2.8}, {"branch": 3, "at": "q = (1/9, 0, 1/3)", "equivalent_wavevectors": 6, "frequency_cm-1": 28, "speed_km_per_s": 3.3, "lifetime_ps": 25, "percent_of_heat": 2.3}, {"branch": 1, "at": "q = (1/9, 0, 0)", "equivalent_wavevectors": 6, "frequency_cm-1": 13, "speed_km_per_s": 2.2, "lifetime_ps": 41, "percent_of_heat": 1.9}, {"branch": 1, "at": "q = (0, 1/9, 1/3)", "equivalent_wavevectors": 6, "frequency_cm-1": 14, "speed_km_per_s": 1.6, "lifetime_ps": 80, "percent_of_heat": 1.8}, {"branch": 3, "at": "q = (0, 0, 1/3)", "equivalent_wavevectors": 2, "frequency_cm-1": 16, "speed_km_per_s": 2.7, "lifetime_ps": 61, "percent_of_heat": 1.5}, {"branch": 3, "at": "q = (1/9, 1/9, 0)", "equivalent_wavevectors": 6, "frequency_cm-1": 41, "speed_km_per_s": 3.5, "lifetime_ps": 14, "percent_of_heat": 1.3}], "heat_capacity_weighted_anharmonic_linewidth_percent_of_frequency": 2.0, "cubic_forces_at_classical_thermal_displacements_percent_of_harmonic": 23, "four_phonon_percent_of_heat_carrying_phonons_scattering": 9, "tunnelling_percent_of_conductivity": 7}, "structure": {"cell": {"a": 7.252, "c": 19.818}, "sites": [["Cr", "3a", 0, 0, 0], ["Cr", "9e", 0.5, 0, 0], ["Sn", "3b", 0, 0, 0.5], ["Se", "6c", 0, 0, 0.2606], ["Se", "18h", 0.166, 0.834, 0.5949]], "relaxed_in": "r²SCAN", "starting_structure": "a calculated one from the Alexandria database"}, "ground_state": {"method": "r²SCAN", "program": "dft", "energy_above_hull_meV_per_atom": 63, "magnetic_order": "antiferromagnetic", "kind_of_order_is_decided_in_this_method": false}, "notes_on_the_results": {"notes": ["The conductivity would be 10% higher without four-phonon scattering, and unchanged in the relaxation-time approximation.", "Our own correction for the longest sound waves, which phono3py's mesh samples poorly, gives 9% of the conductivity.", "The grains' walls are taken to scatter every phonon. The conductivity in grains includes 0.15 W/(m K) of tunnelling, which was calculated again with the walls' scattering added to the modes' widths. The values by axis within one grain include tunnelling.", "Tunnelling isn't calculated again for the mean values without four-phonon scattering and with one isotope of each element, but is held at 0.15 W/(m K).", "By the fitted force constants, the lowest optical mode at Γ is 43 cm⁻¹, with 54% of its kinetic energy on Sn, 34% on Se (24% on Se2) and 12% on Cr; and the lowest mode of the waves that double the cell, at q = (0, 0, 3/2), is 26 cm⁻¹, moving the atoms mostly perpendicular to c, with 76% of its kinetic energy on Se (51% on Se2 and 25% on Se1) and 24% on Cr (22% on Cr2). Under 40 cm⁻¹ the fit can be off by tens of cm⁻¹, and can hide a weak instability. A mode can be low because its atoms are heavy, so these shares needn't show which atom is held most loosely.", "A separate calculation of its harmonic spectrum, by frozen waves, found no imaginary mode at its own wavevectors.", "The remaining notes are on the crystal's structure and ground state.", "The magnetic order is undecided, since the lowest states are too close to rank with confidence."]}, "run_times": {"this_property": ["Drawing of randomly displaced supercells: 2 s on 4 vCPUs (Intel Xeon).", "r²SCAN single point, 50 runs (spin-polarised): from 75 s (104 atoms, 2×2×2 k-mesh) to 8.6 min (130 atoms, 18 k-points) on 16 vCPUs, summing to 3.5 h.", "phono3py and FourPhonon, phonon Boltzmann transport with three-phonon scattering and randomly sampled four-phonon processes, after a fit of force constants to given forces (13 atoms, 729 three-phonon q-points): 3.9 min on 16 vCPUs (Intel Xeon).", "Together these used 57 vCPU-hours."]}}